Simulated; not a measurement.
{"series": "the dangling bonds of one stack, in a stack of SiO₂ on Si(111)", "what_changes": "its site", "about": "These values are gathered from the members' own records, and the series may have further members that aren't given here. A pair of members is compared in the methods that have both. The methods disagree on it if two put it in opposite orders, each by more than any stated margin, and it's otherwise too close to tell if one is within that margin. Signs are counted likewise. A percentage is null where the mean size is within the margin. Agreement between methods doesn't show that they're right.", "quantities": [{"quantity": "the level +1/0, in eV over the valence edge of Si", "methods_and_checks": ["Plane-wave PAW DFT, with waves that fade out about a cutoff of 510 eV and end at 561, the one k-point (¼, ¼, ¼) and 0.01 eV of Gaussian smearing. The meta-GGA r²SCAN and the screened hybrid HSE06 each relaxed all the atoms, at a fixed lattice. Each cell is a periodic stack of 200 to 350 atoms or so, and a charge's images are corrected for in a model of layered dielectrics. Each charge has the lowest form that a search found near that site with the charge kept at the defect. Where a level lies outside the stack's gap, one of its charges is only metastable, and may lie several eV over a form that gives its carrier to the bands. A layer's band edges are calculated apart, in the same functional on a k-mesh, and lined up by the potential at its inner atoms. They are the bulk material's, and lack a thin layer's confinement, though a monolayer's are those of the lone sheet. A crystal's have r²SCAN's shift from spin–orbit coupling, which nothing else has, and a glass's lie in the tails of its bands. Against 10 measured levels of dangling bonds at Si and SiC under SiO₂, HSE06 was 0.58 eV off on average (28% of the gap). That failed our check, as it did no better between like cases than predicting no change. On Si its +1/0 levels were on average 0.31 eV too low (28%), and its 0/−1 levels 0.13 eV too high (12%). On SiC those of a C adatom over a second-layer C, which may not be the measured centre, were 2.01 eV too high (62%). Against 46 measured levels of main-group defects in bulk crystals, placed in the middle of such stacks' channels, HSE06 gave a value for 43, and was 0.13 eV off on average (7% of the gap). That missed our marks, but beat predicting no change between like cases. Against 24 measured levels of transition metals placed likewise, HSE06 was 0.18 eV off on average (13% of the gap). That passed our check. Against 9 measured levels in insulators, which are less surely assigned, HSE06 gave a value for 7, and was 0.54 eV off on average (8% of the insulator's calculated gap), mostly too low. That missed our marks, but beat predicting no change between like cases. Against 36 measured valence offsets at insulators, HSE06 was 0.73 eV off on average (36% of their size), mostly too low. That missed our marks, but beat predicting no change between like cases. HSE06's isotropic hyperfine couplings were a median of 22% from 9 measured ones. That missed our marks, but beat predicting no change between like cases."], "members": [{"member": "a dangling bond on O, backed by one Si, 4.2 Å into the amorphous SiO₂ from interface 1, Si(111) under SiO₂ (at H153)", "note": "In HSE06's charge +1 and 0 every held start rebonded, so that the defect left the site at which it was made, or spread into the glass. A level to a charge that stayed includes that rearrangement, which needn't be undone when the carrier returns. In r²SCAN charge −1 lies 1.34 eV lower, by its relaxation alone, once the defect has moved to a site nearby, which isn't counted here. In HSE06's charge +1 and 0 the defect's rebonding has left Si135 short of a bond, about 5 Å away and 1.1 Å into the Si from interface 1, Si(111) under SiO₂. In charge 0 an unpaired electron is centred there. A carrier on such an atom counts as staying at the defect, but the place given and the model of the images don't follow it there. ", "HSE06": 0.22, "HISS": 0.32, "TASK": -0.05, "r²SCAN": -0.04}, {"member": "a dangling bond on Si, backed by three O, 4.8 Å into the amorphous SiO₂ from interface 2, Si(111) under SiO₂ (at H151)", "HSE06": 0.01, "HISS": 0.15, "TASK": -0.33}, {"member": "a dangling bond on Si, backed by three Si (a centre of the Pb family), 0.8 Å into the Si from interface 2, Si(111) under SiO₂ (at H148)", "HSE06": 0.09, "HISS": 0.19, "TASK": -0.28, "r²SCAN": -0.15}, {"member": "a dangling bond on Si, backed by three Si (a centre of the Pb family), 0.9 Å into the Si from interface 2, Si(111) under SiO₂ (at H149)", "HSE06": 0.1, "HISS": 0.18, "r²SCAN": -0.16}, {"member": "a dangling bond on Si, backed by three Si (a centre of the Pb family), 1.1 Å into the Si from interface 1, Si(111) under SiO₂ (at H145)", "HSE06": 0.15, "TASK": -0.14, "r²SCAN": -0.09}, {"member": "a dangling bond on Si, backed by two O and one Si, 1.4 Å into the amorphous SiO₂ from interface 1, Si(111) under SiO₂ (at H147)", "HSE06": 0.64, "HISS": 0.8, "TASK": 0.33, "r²SCAN": 0.32}]}, {"quantity": "the level 0/−1, in eV over the valence edge of Si", "methods_and_checks": ["Plane-wave PAW DFT, with waves that fade out about a cutoff of 510 eV and end at 561, the one k-point (¼, ¼, ¼) and 0.01 eV of Gaussian smearing. The meta-GGA r²SCAN and the screened hybrid HSE06 each relaxed all the atoms, at a fixed lattice. Each cell is a periodic stack of 200 to 350 atoms or so, and a charge's images are corrected for in a model of layered dielectrics. Each charge has the lowest form that a search found near that site with the charge kept at the defect. Where a level lies outside the stack's gap, one of its charges is only metastable, and may lie several eV over a form that gives its carrier to the bands. A layer's band edges are calculated apart, in the same functional on a k-mesh, and lined up by the potential at its inner atoms. They are the bulk material's, and lack a thin layer's confinement, though a monolayer's are those of the lone sheet. A crystal's have r²SCAN's shift from spin–orbit coupling, which nothing else has, and a glass's lie in the tails of its bands. Against 10 measured levels of dangling bonds at Si and SiC under SiO₂, HSE06 was 0.58 eV off on average (28% of the gap). That failed our check, as it did no better between like cases than predicting no change. On Si its +1/0 levels were on average 0.31 eV too low (28%), and its 0/−1 levels 0.13 eV too high (12%). On SiC those of a C adatom over a second-layer C, which may not be the measured centre, were 2.01 eV too high (62%). Against 46 measured levels of main-group defects in bulk crystals, placed in the middle of such stacks' channels, HSE06 gave a value for 43, and was 0.13 eV off on average (7% of the gap). That missed our marks, but beat predicting no change between like cases. Against 24 measured levels of transition metals placed likewise, HSE06 was 0.18 eV off on average (13% of the gap). That passed our check. Against 9 measured levels in insulators, which are less surely assigned, HSE06 gave a value for 7, and was 0.54 eV off on average (8% of the insulator's calculated gap), mostly too low. That missed our marks, but beat predicting no change between like cases. Against 36 measured valence offsets at insulators, HSE06 was 0.73 eV off on average (36% of their size), mostly too low. That missed our marks, but beat predicting no change between like cases. HSE06's isotropic hyperfine couplings were a median of 22% from 9 measured ones. That missed our marks, but beat predicting no change between like cases."], "members": [{"member": "a dangling bond on O, backed by one Si, 4.2 Å into the amorphous SiO₂ from interface 1, Si(111) under SiO₂ (at H153)", "note": "In HSE06's charge +1 and 0 every held start rebonded, so that the defect left the site at which it was made, or spread into the glass. A level to a charge that stayed includes that rearrangement, which needn't be undone when the carrier returns. In r²SCAN charge −1 lies 1.34 eV lower, by its relaxation alone, once the defect has moved to a site nearby, which isn't counted here. In HSE06's charge +1 and 0 the defect's rebonding has left Si135 short of a bond, about 5 Å away and 1.1 Å into the Si from interface 1, Si(111) under SiO₂. In charge 0 an unpaired electron is centred there. A carrier on such an atom counts as staying at the defect, but the place given and the model of the images don't follow it there. ", "HSE06": 2.35, "HISS": 2.71, "TASK": 1.99, "r²SCAN": 2.08}, {"member": "a dangling bond on Si, backed by three O, 4.8 Å into the amorphous SiO₂ from interface 2, Si(111) under SiO₂ (at H151)", "HSE06": 1.96, "HISS": 2.35, "TASK": 2.0}, {"member": "a dangling bond on Si, backed by three Si (a centre of the Pb family), 0.8 Å into the Si from interface 2, Si(111) under SiO₂ (at H148)", "HSE06": 0.96, "HISS": 1.3, "TASK": 0.65, "r²SCAN": 0.7}, {"member": "a dangling bond on Si, backed by three Si (a centre of the Pb family), 0.9 Å into the Si from interface 2, Si(111) under SiO₂ (at H149)", "HSE06": 0.95, "HISS": 1.27, "TASK": 0.71, "r²SCAN": 0.69}, {"member": "a dangling bond on Si, backed by three Si (a centre of the Pb family), 1.1 Å into the Si from interface 1, Si(111) under SiO₂ (at H145)", "HSE06": 1.07, "HISS": 1.4, "TASK": 0.88, "r²SCAN": 0.83}, {"member": "a dangling bond on Si, backed by two O and one Si, 1.4 Å into the amorphous SiO₂ from interface 1, Si(111) under SiO₂ (at H147)", "HSE06": 1.63, "HISS": 2.03, "TASK": 1.55}], "agreement": {"margin": 0.05, "HISS against HSE06": {"on_each_member's_sign": {"agree": 6, "disagree": 0}, "on_each_pair's_order": {"agree": 14, "disagree": 0, "too_close_to_tell": 1}, "mean_difference": 0.357, "mean_absolute_difference_as_percent_of_the_mean_size": 24.0, "mean_absolute_difference_in_changes_between_members_as_percent_of_their_mean_size": 5.7}, "TASK against HSE06": {"on_each_member's_sign": {"agree": 6, "disagree": 0}, "on_each_pair's_order": {"agree": 13, "disagree": 0, "too_close_to_tell": 2}, "mean_difference": -0.19, "mean_absolute_difference_as_percent_of_the_mean_size": 13.7, "mean_absolute_difference_in_changes_between_members_as_percent_of_their_mean_size": 25.9}, "r²SCAN against HSE06": {"on_each_member's_sign": {"agree": 4, "disagree": 0}, "on_each_pair's_order": {"agree": 5, "disagree": 0, "too_close_to_tell": 1}, "mean_difference": -0.258, "mean_absolute_difference_as_percent_of_the_mean_size": 19.3, "mean_absolute_difference_in_changes_between_members_as_percent_of_their_mean_size": 2.1}}}, {"quantity": "the formation energy of charge +1, in eV, from the site with its H, with atoms exchanged with their elements and the Fermi level at the valence edge of Si", "methods_and_checks": ["Plane-wave PAW DFT, with waves that fade out about a cutoff of 510 eV and end at 561, the one k-point (¼, ¼, ¼) and 0.01 eV of Gaussian smearing. The meta-GGA r²SCAN and the screened hybrid HSE06 each relaxed all the atoms, at a fixed lattice. Each cell is a periodic stack of 200 to 350 atoms or so, and a charge's images are corrected for in a model of layered dielectrics. Each charge has the lowest form that a search found near that site with the charge kept at the defect. Where a level lies outside the stack's gap, one of its charges is only metastable, and may lie several eV over a form that gives its carrier to the bands. A layer's band edges are calculated apart, in the same functional on a k-mesh, and lined up by the potential at its inner atoms. They are the bulk material's, and lack a thin layer's confinement, though a monolayer's are those of the lone sheet. A crystal's have r²SCAN's shift from spin–orbit coupling, which nothing else has, and a glass's lie in the tails of its bands. Against 10 measured levels of dangling bonds at Si and SiC under SiO₂, HSE06 was 0.58 eV off on average (28% of the gap). That failed our check, as it did no better between like cases than predicting no change. On Si its +1/0 levels were on average 0.31 eV too low (28%), and its 0/−1 levels 0.13 eV too high (12%). On SiC those of a C adatom over a second-layer C, which may not be the measured centre, were 2.01 eV too high (62%). Against 46 measured levels of main-group defects in bulk crystals, placed in the middle of such stacks' channels, HSE06 gave a value for 43, and was 0.13 eV off on average (7% of the gap). That missed our marks, but beat predicting no change between like cases. Against 24 measured levels of transition metals placed likewise, HSE06 was 0.18 eV off on average (13% of the gap). That passed our check. Against 9 measured levels in insulators, which are less surely assigned, HSE06 gave a value for 7, and was 0.54 eV off on average (8% of the insulator's calculated gap), mostly too low. That missed our marks, but beat predicting no change between like cases. Against 36 measured valence offsets at insulators, HSE06 was 0.73 eV off on average (36% of their size), mostly too low. That missed our marks, but beat predicting no change between like cases. HSE06's isotropic hyperfine couplings were a median of 22% from 9 measured ones. That missed our marks, but beat predicting no change between like cases."], "members": [{"member": "a dangling bond on O, backed by one Si, 4.2 Å into the amorphous SiO₂ from interface 1, Si(111) under SiO₂ (at H153)", "note": "In HSE06's charge +1 and 0 every held start rebonded, so that the defect left the site at which it was made, or spread into the glass. A level to a charge that stayed includes that rearrangement, which needn't be undone when the carrier returns. In r²SCAN charge −1 lies 1.34 eV lower, by its relaxation alone, once the defect has moved to a site nearby, which isn't counted here. In HSE06's charge +1 and 0 the defect's rebonding has left Si135 short of a bond, about 5 Å away and 1.1 Å into the Si from interface 1, Si(111) under SiO₂. In charge 0 an unpaired electron is centred there. A carrier on such an atom counts as staying at the defect, but the place given and the model of the images don't follow it there. "}, {"member": "a dangling bond on Si, backed by three O, 4.8 Å into the amorphous SiO₂ from interface 2, Si(111) under SiO₂ (at H151)", "HSE06": 1.99, "HISS": 1.92, "r²SCAN": 2.29}, {"member": "a dangling bond on Si, backed by three Si (a centre of the Pb family), 0.8 Å into the Si from interface 2, Si(111) under SiO₂ (at H148)", "HSE06": 1.12, "HISS": 1.07, "r²SCAN": 1.31}, {"member": "a dangling bond on Si, backed by three Si (a centre of the Pb family), 0.9 Å into the Si from interface 2, Si(111) under SiO₂ (at H149)", "HSE06": 1.09, "HISS": 1.06, "r²SCAN": 1.29}, {"member": "a dangling bond on Si, backed by three Si (a centre of the Pb family), 1.1 Å into the Si from interface 1, Si(111) under SiO₂ (at H145)", "HSE06": 0.95, "HISS": 0.93, "r²SCAN": 1.13}, {"member": "a dangling bond on Si, backed by two O and one Si, 1.4 Å into the amorphous SiO₂ from interface 1, Si(111) under SiO₂ (at H147)", "HSE06": 0.91, "HISS": 0.84, "r²SCAN": 1.18}]}, {"quantity": "the formation energy of charge 0, in eV, from the site with its H, with atoms exchanged with their elements", "methods_and_checks": ["Plane-wave PAW DFT, with waves that fade out about a cutoff of 510 eV and end at 561, the one k-point (¼, ¼, ¼) and 0.01 eV of Gaussian smearing. The meta-GGA r²SCAN and the screened hybrid HSE06 each relaxed all the atoms, at a fixed lattice. Each cell is a periodic stack of 200 to 350 atoms or so, and a charge's images are corrected for in a model of layered dielectrics. Each charge has the lowest form that a search found near that site with the charge kept at the defect. Where a level lies outside the stack's gap, one of its charges is only metastable, and may lie several eV over a form that gives its carrier to the bands. A layer's band edges are calculated apart, in the same functional on a k-mesh, and lined up by the potential at its inner atoms. They are the bulk material's, and lack a thin layer's confinement, though a monolayer's are those of the lone sheet. A crystal's have r²SCAN's shift from spin–orbit coupling, which nothing else has, and a glass's lie in the tails of its bands. Against 10 measured levels of dangling bonds at Si and SiC under SiO₂, HSE06 was 0.58 eV off on average (28% of the gap). That failed our check, as it did no better between like cases than predicting no change. On Si its +1/0 levels were on average 0.31 eV too low (28%), and its 0/−1 levels 0.13 eV too high (12%). On SiC those of a C adatom over a second-layer C, which may not be the measured centre, were 2.01 eV too high (62%). Against 46 measured levels of main-group defects in bulk crystals, placed in the middle of such stacks' channels, HSE06 gave a value for 43, and was 0.13 eV off on average (7% of the gap). That missed our marks, but beat predicting no change between like cases. Against 24 measured levels of transition metals placed likewise, HSE06 was 0.18 eV off on average (13% of the gap). That passed our check. Against 9 measured levels in insulators, which are less surely assigned, HSE06 gave a value for 7, and was 0.54 eV off on average (8% of the insulator's calculated gap), mostly too low. That missed our marks, but beat predicting no change between like cases. Against 36 measured valence offsets at insulators, HSE06 was 0.73 eV off on average (36% of their size), mostly too low. That missed our marks, but beat predicting no change between like cases. HSE06's isotropic hyperfine couplings were a median of 22% from 9 measured ones. That missed our marks, but beat predicting no change between like cases."], "members": [{"member": "a dangling bond on O, backed by one Si, 4.2 Å into the amorphous SiO₂ from interface 1, Si(111) under SiO₂ (at H153)", "note": "In HSE06's charge +1 and 0 every held start rebonded, so that the defect left the site at which it was made, or spread into the glass. A level to a charge that stayed includes that rearrangement, which needn't be undone when the carrier returns. In r²SCAN charge −1 lies 1.34 eV lower, by its relaxation alone, once the defect has moved to a site nearby, which isn't counted here. In HSE06's charge +1 and 0 the defect's rebonding has left Si135 short of a bond, about 5 Å away and 1.1 Å into the Si from interface 1, Si(111) under SiO₂. In charge 0 an unpaired electron is centred there. A carrier on such an atom counts as staying at the defect, but the place given and the model of the images don't follow it there. ", "HSE06": 0.47, "HISS": 0.44, "r²SCAN": 0.3}, {"member": "a dangling bond on Si, backed by three O, 4.8 Å into the amorphous SiO₂ from interface 2, Si(111) under SiO₂ (at H151)", "HSE06": 2.0, "HISS": 2.07, "r²SCAN": 1.95}, {"member": "a dangling bond on Si, backed by three Si (a centre of the Pb family), 0.8 Å into the Si from interface 2, Si(111) under SiO₂ (at H148)", "HSE06": 1.21, "HISS": 1.26, "r²SCAN": 1.15}, {"member": "a dangling bond on Si, backed by three Si (a centre of the Pb family), 0.9 Å into the Si from interface 2, Si(111) under SiO₂ (at H149)", "HSE06": 1.18, "HISS": 1.25, "r²SCAN": 1.14}, {"member": "a dangling bond on Si, backed by three Si (a centre of the Pb family), 1.1 Å into the Si from interface 1, Si(111) under SiO₂ (at H145)", "HSE06": 1.1, "HISS": 1.17, "r²SCAN": 1.04}, {"member": "a dangling bond on Si, backed by two O and one Si, 1.4 Å into the amorphous SiO₂ from interface 1, Si(111) under SiO₂ (at H147)", "HSE06": 1.55, "HISS": 1.64, "r²SCAN": 1.5}], "agreement": {"margin": 0.05, "all methods": {"on_each_member's_sign": {"agree": 6, "disagree": 0}, "on_each_pair's_order": {"agree": 14, "disagree": 0, "too_close_to_tell": 1}}, "HISS against HSE06": {"on_each_member's_sign": {"agree": 6, "disagree": 0}, "on_each_pair's_order": {"agree": 14, "disagree": 0, "too_close_to_tell": 1}, "mean_difference": 0.0533, "mean_absolute_difference_as_percent_of_the_mean_size": 5.1, "mean_absolute_difference_in_changes_between_members_as_percent_of_their_mean_size": 7.3}, "r²SCAN against HSE06": {"on_each_member's_sign": {"agree": 6, "disagree": 0}, "on_each_pair's_order": {"agree": 14, "disagree": 0, "too_close_to_tell": 1}, "mean_difference": -0.0717, "mean_absolute_difference_as_percent_of_the_mean_size": 5.7, "mean_absolute_difference_in_changes_between_members_as_percent_of_their_mean_size": 7.6}}}, {"quantity": "the formation energy of charge −1, in eV, from the site with its H, with atoms exchanged with their elements and the Fermi level at the valence edge of Si", "methods_and_checks": ["Plane-wave PAW DFT, with waves that fade out about a cutoff of 510 eV and end at 561, the one k-point (¼, ¼, ¼) and 0.01 eV of Gaussian smearing. The meta-GGA r²SCAN and the screened hybrid HSE06 each relaxed all the atoms, at a fixed lattice. Each cell is a periodic stack of 200 to 350 atoms or so, and a charge's images are corrected for in a model of layered dielectrics. Each charge has the lowest form that a search found near that site with the charge kept at the defect. Where a level lies outside the stack's gap, one of its charges is only metastable, and may lie several eV over a form that gives its carrier to the bands. A layer's band edges are calculated apart, in the same functional on a k-mesh, and lined up by the potential at its inner atoms. They are the bulk material's, and lack a thin layer's confinement, though a monolayer's are those of the lone sheet. A crystal's have r²SCAN's shift from spin–orbit coupling, which nothing else has, and a glass's lie in the tails of its bands. Against 10 measured levels of dangling bonds at Si and SiC under SiO₂, HSE06 was 0.58 eV off on average (28% of the gap). That failed our check, as it did no better between like cases than predicting no change. On Si its +1/0 levels were on average 0.31 eV too low (28%), and its 0/−1 levels 0.13 eV too high (12%). On SiC those of a C adatom over a second-layer C, which may not be the measured centre, were 2.01 eV too high (62%). Against 46 measured levels of main-group defects in bulk crystals, placed in the middle of such stacks' channels, HSE06 gave a value for 43, and was 0.13 eV off on average (7% of the gap). That missed our marks, but beat predicting no change between like cases. Against 24 measured levels of transition metals placed likewise, HSE06 was 0.18 eV off on average (13% of the gap). That passed our check. Against 9 measured levels in insulators, which are less surely assigned, HSE06 gave a value for 7, and was 0.54 eV off on average (8% of the insulator's calculated gap), mostly too low. That missed our marks, but beat predicting no change between like cases. Against 36 measured valence offsets at insulators, HSE06 was 0.73 eV off on average (36% of their size), mostly too low. That missed our marks, but beat predicting no change between like cases. HSE06's isotropic hyperfine couplings were a median of 22% from 9 measured ones. That missed our marks, but beat predicting no change between like cases."], "members": [{"member": "a dangling bond on O, backed by one Si, 4.2 Å into the amorphous SiO₂ from interface 1, Si(111) under SiO₂ (at H153)", "note": "In HSE06's charge +1 and 0 every held start rebonded, so that the defect left the site at which it was made, or spread into the glass. A level to a charge that stayed includes that rearrangement, which needn't be undone when the carrier returns. In r²SCAN charge −1 lies 1.34 eV lower, by its relaxation alone, once the defect has moved to a site nearby, which isn't counted here. In HSE06's charge +1 and 0 the defect's rebonding has left Si135 short of a bond, about 5 Å away and 1.1 Å into the Si from interface 1, Si(111) under SiO₂. In charge 0 an unpaired electron is centred there. A carrier on such an atom counts as staying at the defect, but the place given and the model of the images don't follow it there. ", "HSE06": 2.82, "HISS": 3.15, "r²SCAN": 2.38}, {"member": "a dangling bond on Si, backed by three O, 4.8 Å into the amorphous SiO₂ from interface 2, Si(111) under SiO₂ (at H151)", "HSE06": 3.97, "HISS": 4.43}, {"member": "a dangling bond on Si, backed by three Si (a centre of the Pb family), 0.8 Å into the Si from interface 2, Si(111) under SiO₂ (at H148)", "HSE06": 2.17, "HISS": 2.56, "r²SCAN": 1.85}, {"member": "a dangling bond on Si, backed by three Si (a centre of the Pb family), 0.9 Å into the Si from interface 2, Si(111) under SiO₂ (at H149)", "HSE06": 2.13, "HISS": 2.52, "r²SCAN": 1.82}, {"member": "a dangling bond on Si, backed by three Si (a centre of the Pb family), 1.1 Å into the Si from interface 1, Si(111) under SiO₂ (at H145)", "HSE06": 2.17, "HISS": 2.58, "r²SCAN": 1.87}, {"member": "a dangling bond on Si, backed by two O and one Si, 1.4 Å into the amorphous SiO₂ from interface 1, Si(111) under SiO₂ (at H147)", "HSE06": 3.19, "HISS": 3.67}], "agreement": {"margin": 0.05, "all methods": {"on_each_member's_sign": {"agree": 6, "disagree": 0}, "on_each_pair's_order": {"agree": 12, "disagree": 0, "too_close_to_tell": 3}}, "HISS against HSE06": {"on_each_member's_sign": {"agree": 6, "disagree": 0}, "on_each_pair's_order": {"agree": 12, "disagree": 0, "too_close_to_tell": 3}, "mean_difference": 0.41, "mean_absolute_difference_as_percent_of_the_mean_size": 15.0, "mean_absolute_difference_in_changes_between_members_as_percent_of_their_mean_size": 7.6}, "r²SCAN against HSE06": {"on_each_member's_sign": {"agree": 4, "disagree": 0}, "on_each_pair's_order": {"agree": 3, "disagree": 0, "too_close_to_tell": 3}, "mean_difference": -0.342, "mean_absolute_difference_as_percent_of_the_mean_size": 14.7, "mean_absolute_difference_in_changes_between_members_as_percent_of_their_mean_size": 20.8}}}]}